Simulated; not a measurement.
{"formula": "Pd3Au2Ga8", "space_group": "Cmmm", "property": "plasma frequency and Fermi velocity", "method": {"name": "r²SCAN", "program": "The DFT code and BoltzTraP2 26.3.1", "known_error": "In our tests on 28 metals, its plasma frequencies missed the measured ones by 13% in the median and were mostly too high, most of all in the magnets Fe and FeSn, at 1.7 and 2.6 times the measured."}, "notes": ["BoltzTraP2 interpolated the bands from 1070 irreducible k-points. The sums over the Fermi surface are at 300 K, without spin–orbit coupling. The plasma frequency is Drude's, unscreened. All electrons are taken to have one mean free path λ, which isn't calculated. Correlations that make electrons heavier are left out."], "structure": {"cell": {"a": 8.501, "b": 12.487, "c": 4.239}, "sites": [["Pd", "2a", 0, 0, 0], ["Pd", "4h", 0.2451, 0, 0.5], ["Au", "4i", 0, 0.2553, 0], ["Ga", "4j", 0, 0.1315, 0.5], ["Ga", "4j", 0, 0.3853, 0.5], ["Ga", "8p", 0.2442, 0.3771, 0]], "relaxed_in": "r²SCAN", "starting_structure": "a calculated one from the Alexandria database"}, "values": {"plasma_frequency_eV": 5.62, "rms_fermi_velocity_1e5_m_per_s": 8.69, "resistivity_times_mean_free_path_1e-16_ohm_m2": 14.2, "lowest_plasma_frequency_eV": 5.04, "highest_plasma_frequency_eV": 6.06, "resistivity_times_mean_free_path_along_best_axis_1e-16_ohm_m2": 12.3, "resistivity_times_mean_free_path_along_worst_axis_1e-16_ohm_m2": 16.5}, "ground_state": {"method": "r²SCAN", "program": "dft", "energy_above_hull_meV_per_atom": 56, "magnetic_order": "none"}, "notes_on_the_results": {"notes": ["The plasma frequency is 6.06 eV along c, 5.70 along b and 5.04 along a, with a root mean square of 5.62. On their own k-mesh, these sums have 0.28 states per eV and atom at the Fermi level.", "The resistivity times λ is 12.3 × 10⁻¹⁶ Ω m² along c, 14.5 along b and 16.5 along a, with a harmonic mean of 14.2."]}, "run_times": {"this_property": ["r²SCAN single point with band energies, 7 runs (13 atoms, 224 k-points): from 14 s (bands at 168 k-points) to 32 s (bands at 1,070 k-points) on 16 vCPUs, summing to 2.5 min.", "BoltzTraP2, band interpolation and Boltzmann transport, 4 runs (13 atoms, 7 bands): from 10 s (65 irreducible k-points) to 20 s (1,070 irreducible k-points) on 4 vCPUs (AMD EPYC), summing to 60 s.", "Together these used 44 vCPU-minutes."]}}